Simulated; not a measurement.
{"material": "amorphous Ge₄₅Sb₂₅Te₃₀", "family": "infrared chalcogenide glasses", "design": {"base": "Ge", "second": "Te", "second_percent": 30, "third": "Sb", "third_percent": 25, "fourth": null, "fourth_percent": 0}, "nominal_atomic_percent": {"Ge": 45.0, "Sb": 25.0, "Te": 30.0}, "method": "One cell of this glass, which learned potentials quenched from the melt and DFT then relaxed. One cell's values scatter about the glass's. The melts were cooled under a load, which was chosen to bring six trial glasses near their measured densities. So fast a quench leaves more disorder than a real glass has, and the composition may really crystallise or unmix. The cells were relaxed in r²SCAN+rVV10 at one k-point, without spin, first by VASP and then more tightly by our DFT code, which moved this cell's atoms by up to 0.16 Å. The density, the neighbours, the spectrum and HSE06's levels are our DFT code's, of the cells as it left them. The moduli, the formation energy and any dielectric constant are VASP's, of the cells as VASP had left them. A cell counts as relaxed if no force is over 0.15 eV/Å. A learned potential proposes how the ions follow a strain or a field, and directions in which it slides are pinned. That can leave one cell's modulus a fifth too high. The moduli are Voigt's averages, an upper bound. Neighbours are counted within 0.4 Å of the sum of their covalent radii but not across four-membered rings, and their means are over the atoms. The mean bond length averages each kind of bond's median. The formation energy is from the elements' crystals and molecules, whose runs had their own cutoff and k-meshes, with no correction. The electrons' responses are plain r²SCAN's. The spectrum is our DFT code's, of independent electrons on a 2×2×2 mesh, with the empty bands raised by HSE06's shift. Tauc's line is fitted where α is 100,000 to 400,000 per cm. The index is at 1550 nm, from that spectrum alone. The index leaves out the defects' absorption, below the Tauc gap or under 0.25 eV in r²SCAN. A nearly gapless cell's index can be a fifth from the others'. In plain r²SCAN this cell's gap is 0.31 eV at Γ, but 0.17 eV on the spectrum's mesh, so a gap at Γ overstates its band gap.", "check_against_measurements": {"summary": "Against measurements on chalcogenide films and glasses, this method's mean error, and its root-mean-square error in a change, were: density 3% low and 4% (32 cases, and 1 with no value); Young's modulus 14% low and 20% (32 cases); index 7% high and 11% (18 cases); dielectric constant κ 4% high and 24% (8 cases, and 2 with no value); Tauc gap 22% low and 29% (27 cases). Over amorphous materials of all sorts, they were 1% high and 2% for 50 bond lengths, and 1% high and 13% for 53 coordination numbers. Between like materials the Tauc gap did no better than predicting no change. There were too few cases to judge dielectric constant κ. No formation energy or thermal conductivity was compared. The check didn't have our DFT code's relaxation, spectra and levels, so the errors with those are untested.", "properties": {"density": {"bar": "met", "least_change_taken_as_resolved": "10%"}, "Young's modulus": {"bar": "missed, with an error in a change of 20%, against a bar of 13% and 44% for predicting no change", "least_change_taken_as_resolved": "22%"}, "refractive index": {"bar": "missed, with an error in a change of 11%, against a bar of 3.5% and 22% for predicting no change", "least_change_taken_as_resolved": "13%"}, "mean bond length": {"bar": "missed, with an error in a change of 2.7% among films, against a bar of 2% and 22% for predicting no change", "least_change_taken_as_resolved": "4%"}, "mean coordination number": {"bar": "missed, with an error in a change of 13% (15% among films), against a bar of 10% and 69% for predicting no change", "least_change_taken_as_resolved": "17%"}}, "failed": {"Tauc gap, between like materials": "an error in a change of 29%, against a bar of 9% and 24% for predicting no change"}}, "atoms_in_the_cell": {"Ge": 44, "Sb": 24, "Te": 29}, "density_g_per_cm3": 5.808, "youngs_modulus_gpa": null, "mean_coordination": 3.258, "mean_bond_length_angstrom": 2.701, "formation_energy_ev_per_atom": 0.1, "refractive_index": 5.588, "tauc_gap_ev": 0.319, "bulk_modulus_gpa": null, "shear_modulus_gpa": null, "hse06_gap_between_levels_at_gamma_ev": 0.447, "failures": ["It gave no response to a field. As VASP had left it, its gap in r²SCAN is under 0.25 eV, which is too narrow for a finite field."], "structure_from_the_learned_potential": {"cubic_cell_side_angstrom": 14.098, "positions_angstrom": {"Ge": [[2.218, 9.999, 8.476], [6.69, 1.947, 13.639], [10.308, 3.116, 0.064], [7.503, 5.446, 12.182], [0.231, 13.814, 12.396], [3.915, 13.162, 4.194], [13.296, 9.056, 10.94], [6.269, 11.406, 11.381], [2.914, 2.735, 5.102], [6.05, 7.461, 2.69], [7.366, 7.313, 6.809], [6.406, 4.936, 6.695], [0.654, 8.275, 12.798], [12.785, 12.356, 3.49], [4.024, 9.296, 0.095], [1.907, 12.018, 11.839], [6.114, 9.343, 12.812], [7.555, 13.029, 2.437], [1.499, 4.109, 13.38], [12.08, 0.281, 11.131], [2.323, 7.627, 3.347], [2.203, 5.541, 8.021], [8.943, 0.763, 3.263], [0.827, 5.58, 10.048], [12.056, 3.841, 1.697], [13.196, 7.326, 0.347], [2.699, 2.422, 0.792], [5.247, 13.959, 2.266], [8.305, 2.398, 1.419], [4.627, 5.25, 8.494], [9.384, 8.176, 10.506], [3.576, 4.07, 3.07], [8.857, 5.213, 4.333], [7.004, 7.65, 11.238], [14.064, 5.072, 0.937], [8.234, 12.823, 12.105], [6.894, 13.277, 8.504], [9.36, 5.434, 13.881], [10.704, 7.635, 13.846], [11.327, 0.183, 2.876], [9.448, 7.75, 8.057], [5.205, 7.5, 9.477], [8.098, 1.186, 11.789], [1.822, 10.301, 13.684]], "Sb": [[10.298, 12.338, 10.428], [2.897, 10.71, 4.141], [12.573, 6.206, 5.374], [2.42, 6.318, 12.07], [7.582, 10.726, 9.12], [7.827, 1.728, 5.484], [10.935, 9.97, 11.932], [10.482, 2.5, 11.511], [5.383, 4.23, 13.194], [10.214, 12.277, 5.623], [1.441, 1.075, 8.118], [13.191, 7.302, 8.932], [9.089, 11.968, 0.464], [5.934, 13.695, 5.977], [1.241, 7.865, 6.949], [2.054, 1.703, 10.854], [4.531, 3.393, 10.537], [0.973, 11.633, 1.934], [13.938, 3.443, 11.35], [4.176, 13.104, 10.733], [12.675, 9.143, 5.259], [4.446, 0.489, 13.883], [11.054, 0.057, 0.232], [6.882, 1.95, 9.541]], "Te": [[11.035, 6.022, 2.898], [3.458, 12.32, 8.038], [0.244, 11.243, 9.834], [10.455, 5.493, 7.142], [12.814, 11.877, 13.784], [1.776, 0.483, 4.393], [3.423, 9.054, 10.615], [8.343, 7.892, 4.454], [0.888, 3.638, 6.712], [5.744, 2.236, 3.308], [5.078, 10.213, 2.358], [7.524, 5.009, 1.793], [10.892, 9.895, 7.434], [0.646, 0.692, 0.729], [5.661, 9.227, 7.454], [4.405, 2.029, 7.133], [8.139, 4.554, 9.786], [0.004, 8.796, 2.416], [13.065, 12.741, 6.071], [10.959, 10.412, 3.246], [9.287, 0.173, 7.711], [11.152, 6.332, 11.469], [12.679, 1.157, 8.719], [0.976, 5.26, 3.353], [4.653, 6.041, 4.883], [7.796, 9.033, 0.664], [3.604, 6.879, 1.039], [7.362, 11.501, 4.596], [12.53, 2.323, 3.764]]}}, "structure_relaxed_by_dft": {"cubic_cell_side_angstrom": 14.107, "positions_angstrom": {"Ge": [[2.198, 10.093, 8.575], [6.646, 1.931, 13.488], [10.307, 3.16, 14.093], [7.538, 5.429, 12.126], [0.338, 14.014, 12.324], [3.743, 13.123, 4.179], [13.319, 9.144, 11.069], [6.327, 11.442, 11.416], [2.864, 2.805, 5.112], [6.031, 7.414, 2.768], [7.351, 7.33, 6.875], [6.414, 4.972, 6.735], [0.67, 8.266, 12.904], [12.912, 12.381, 3.481], [4.161, 9.26, 0.163], [1.938, 12.097, 12.022], [6.265, 9.375, 12.904], [7.508, 13.044, 2.372], [1.419, 4.072, 13.328], [12.06, 0.17, 11.196], [2.332, 7.51, 3.316], [2.316, 5.717, 8.041], [8.786, 0.873, 3.141], [0.878, 5.68, 10.073], [11.977, 3.795, 1.738], [13.15, 7.282, 0.382], [2.699, 2.416, 0.703], [5.133, 13.809, 2.195], [8.282, 2.404, 1.213], [4.738, 5.37, 8.598], [9.467, 8.23, 10.535], [3.57, 4.078, 3.037], [8.798, 5.195, 4.379], [7.098, 7.694, 11.311], [14.004, 4.99, 0.926], [8.279, 12.929, 11.985], [6.817, 13.406, 8.446], [9.354, 5.479, 13.839], [10.681, 7.662, 13.842], [11.122, 0.078, 3.138], [9.455, 7.753, 8.084], [5.271, 7.582, 9.593], [8.116, 1.275, 11.656], [1.965, 10.247, 13.712]], "Sb": [[10.377, 12.35, 10.32], [2.916, 10.557, 4.249], [12.464, 6.148, 5.291], [2.391, 6.323, 12.159], [7.549, 10.831, 9.063], [7.642, 1.868, 5.333], [10.923, 10.086, 12.029], [10.602, 2.451, 11.492], [5.364, 4.207, 12.993], [10.338, 12.275, 5.589], [1.277, 0.985, 8.081], [13.249, 7.433, 9.017], [9.039, 12.067, 0.354], [5.84, 13.756, 5.917], [1.283, 8.09, 7.004], [1.882, 1.612, 10.825], [4.541, 3.374, 10.392], [1.082, 11.417, 1.915], [13.903, 3.517, 11.221], [4.231, 13.123, 10.921], [12.743, 9.14, 5.312], [4.439, 0.41, 13.779], [11.199, 13.993, 0.404], [6.999, 2.169, 9.402]], "Te": [[10.948, 6.051, 2.901], [3.342, 12.36, 7.955], [0.309, 11.342, 9.965], [10.495, 5.476, 7.184], [12.847, 11.733, 13.947], [1.674, 0.58, 4.31], [3.389, 9.064, 10.67], [8.268, 7.917, 4.514], [0.962, 3.778, 6.814], [5.607, 2.188, 3.128], [5.144, 10.128, 2.501], [7.571, 4.935, 1.775], [10.963, 9.838, 7.488], [0.631, 0.671, 0.752], [5.648, 9.279, 7.531], [4.353, 2.007, 7.081], [8.359, 4.64, 9.739], [0.022, 8.674, 2.473], [13.308, 12.353, 6.106], [11.058, 10.38, 3.259], [9.207, 0.196, 7.527], [11.229, 6.358, 11.437], [12.57, 0.982, 8.701], [0.905, 5.202, 3.338], [4.633, 5.971, 4.916], [7.866, 8.841, 0.798], [3.663, 6.808, 0.996], [7.484, 11.609, 4.625], [12.321, 2.327, 3.88]]}}, "structure_as_vasp_had_left_it": {"cubic_cell_side_angstrom": 14.108, "positions_angstrom": {"Ge": [[2.154, 10.137, 8.565], [6.639, 1.927, 13.509], [10.321, 3.153, 14.077], [7.513, 5.415, 12.117], [0.301, 13.975, 12.451], [3.745, 13.118, 4.189], [13.318, 9.159, 11.053], [6.353, 11.442, 11.423], [2.867, 2.823, 5.091], [6.034, 7.388, 2.789], [7.335, 7.344, 6.88], [6.433, 4.969, 6.757], [0.664, 8.268, 12.895], [12.986, 12.424, 3.449], [4.167, 9.243, 0.182], [1.973, 12.117, 12.051], [6.255, 9.368, 12.897], [7.514, 13.063, 2.387], [1.393, 4.074, 13.322], [12.061, 0.124, 11.106], [2.336, 7.489, 3.343], [2.284, 5.706, 7.983], [8.787, 0.901, 3.15], [0.886, 5.682, 10.05], [11.959, 3.798, 1.761], [13.132, 7.282, 0.362], [2.714, 2.451, 0.704], [5.13, 13.82, 2.206], [8.292, 2.416, 1.211], [4.696, 5.332, 8.584], [9.444, 8.208, 10.524], [3.564, 4.068, 2.978], [8.812, 5.21, 4.404], [7.067, 7.677, 11.298], [13.983, 4.986, 0.929], [8.29, 12.904, 12.057], [6.832, 13.387, 8.434], [9.355, 5.473, 13.81], [10.662, 7.664, 13.816], [11.125, 0.105, 3.199], [9.455, 7.767, 8.069], [5.223, 7.555, 9.59], [8.122, 1.244, 11.695], [1.983, 10.235, 13.704]], "Sb": [[10.281, 12.328, 10.269], [2.918, 10.54, 4.252], [12.475, 6.119, 5.302], [2.392, 6.322, 12.15], [7.607, 10.828, 9.061], [7.654, 1.909, 5.35], [10.897, 10.079, 11.981], [10.598, 2.423, 11.46], [5.335, 4.193, 13.01], [10.373, 12.307, 5.536], [1.323, 0.981, 8.069], [13.257, 7.44, 9.0], [9.096, 12.054, 0.426], [5.846, 13.789, 5.914], [1.277, 8.131, 6.961], [1.867, 1.614, 10.839], [4.503, 3.323, 10.406], [1.103, 11.363, 1.936], [13.887, 3.524, 11.2], [4.257, 13.131, 10.92], [12.766, 9.147, 5.319], [4.425, 0.412, 13.798], [11.184, 14.081, 0.463], [6.98, 2.087, 9.427]], "Te": [[10.953, 6.072, 2.904], [3.415, 12.364, 8.008], [0.293, 11.401, 10.005], [10.485, 5.474, 7.184], [12.872, 11.877, 13.874], [1.679, 0.57, 4.372], [3.334, 9.056, 10.65], [8.271, 7.935, 4.52], [0.924, 3.736, 6.798], [5.611, 2.206, 3.122], [5.173, 10.118, 2.511], [7.587, 4.951, 1.773], [10.982, 9.839, 7.483], [0.674, 0.697, 0.869], [5.611, 9.251, 7.547], [4.365, 2.034, 7.069], [8.318, 4.608, 9.728], [0.016, 8.647, 2.474], [13.416, 12.241, 6.067], [11.083, 10.442, 3.221], [9.204, 0.241, 7.503], [11.229, 6.344, 11.415], [12.584, 0.988, 8.634], [0.895, 5.184, 3.34], [4.645, 5.972, 4.916], [7.875, 8.872, 0.784], [3.66, 6.789, 1.013], [7.529, 11.635, 4.65], [12.298, 2.371, 3.947]]}}, "notes_on_the_results": {"why_null": "Values of youngs_modulus_gpa, bulk_modulus_gpa and shear_modulus_gpa that aren't known to be sound are left out."}, "run_times": ["melt and quench on a learned NEP in LAMMPS, and an anneal on PET-MAD-S 1.6, 6 runs (97 to 103 atoms): 783 to 1,374 s each on 4 vCPUs (AMD EPYC, Intel Xeon).", "r²SCAN+rVV10 relaxation in our DFT code, 6 runs (97 to 103 atoms): 83 to 186 s each on 8 vCPUs (AMD EPYC).", "r²SCAN optical spectrum and HSE06 levels in our DFT code, 6 runs (97 to 103 atoms): 94 to 158 s each on 16 vCPUs (AMD EPYC)."]}